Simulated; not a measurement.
{"formula": "Ti8WSb2", "space_group": "Immm", "property": "Mössbauer parameters", "of": {"nucleus": "121Sb"}, "method": {"name": "r²SCAN", "program": "dft", "known_error": "In our tests its isomer shifts missed 16 measured ones by 0.5 mm/s on average, and its quadrupole couplings missed 83 measured ones of various elements, three of them Sb's, by 10% in the median."}, "notes": ["The parameters are for atoms at rest. Velocities are for the γ ray of 37.13 keV. The coupling is eQVzz, for the ground level's tabulated quadrupole moment Q of −543 mb (Stone, IAEA, INDC(NDS)-0833, 2021).", "The hyperfine field rests on the calculated magnetic order, leaves out its orbital and dipolar parts, and isn't given as a value. At Sb in Pd₂MnSb it was 15% too large (Phys. Rev. C 13, OSTI 7362589).", "The isomer shift is against InSb, from the density at the nucleus by a straight line that is fitted to the measured shifts of 16 sites. In our tests that line put InSb itself at +0.47 mm/s, and not at zero. How well it ranks similar crystals hasn't been tested.", "Spin–orbit coupling is left out, which can move the gradients at and beside W and Sb. In our tests it moved some heavy elements' by next to nothing, and Bi's in Bi₂Se₃ by over half.", "The gradients are those of the magnetic state, whose order, uneven filling of the orbitals or slight distortion can give a site a gradient or an asymmetry that the structure's symmetry forbids.", "Where the asymmetry is near 1, the signs and Vzz's axis say little."], "caution": "The crystal's structure or ground state is in some doubt; see the notes after the results.", "structure": {"cell": {"a": 4.661, "b": 6.306, "c": 13.449}, "sites": [["Ti", "4g", 0, 0.2504, 0], ["Ti", "4i", 0, 0, 0.1692], ["Ti", "8l", 0, 0.2394, 0.359], ["W", "2b", 0, 0.5, 0.5], ["Sb", "4j", 0.5, 0, 0.3167]], "relaxed_in": "r²SCAN", "starting_structure": "a calculated one from the Alexandria database"}, "values": {"sites": {"Sb": {"isomer_shift_mm_per_s": 2.81, "quadrupole_coupling_mm_per_s": -2.22, "Vzz_1e21_V_per_m2": 5.07, "asymmetry": 0.95, "Vzz_axis": "along b (towards a neighbouring Ti)", "contact_hyperfine_field_T": null}}}, "ground_state": {"method": "r²SCAN", "program": "dft", "energy_above_hull_meV_per_atom": 90, "magnetic_order": "antiferromagnetic"}, "notes_on_the_results": {"notes": ["At Sb the calculation gives a contact hyperfine field of size 2.0 T.", "By Löwdin's projections, Sb's valence shell holds 1.51 s and 3.94 p electrons, of which the p orbital along the axis of Vzz holds 1.29 electrons, and the two across it 1.33 each on average. These counts move charge from anions to cations, so they compare only between sites with like neighbours, and to about 0.03 electron. In our tests an imbalance of under 0.2 electron followed the gradient poorly. In a few test crystals an s electron was worth about −19 mm/s of shift, and a p electron +1.", "The remaining notes are on the crystal's structure and ground state.", "Only some starts reach its moments, and DFT often gives such a metal moments that the real one lacks, so this one's may not be real."]}, "run_times": {"this_property": ["r²SCAN single point with electric field gradients, 2 runs (11 atoms, spin-polarised): 2.6 min (960 k-points) and 2.6 min (480 k-points) on 16 vCPUs (Intel Xeon).", "r²SCAN single point (11 atoms, 480 k-points, spin-polarised): 91 s on 16 vCPUs (AMD EPYC).", "Together these used 1.8 vCPU-hours."]}}